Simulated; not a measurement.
{"series": "exchange with a surface group, as the face changes (reaction: SiH₄(g) + Cl* → H* + SiH₃Cl(g); crystal: Ge; cover of the other sites: Cl; at a surface Ge atom)", "what_changes": "the face", "about": "These values are gathered from the members' own records, and the series may have further members that aren't given here. A pair of members is compared in the methods that have both. The methods disagree on it if two put it in opposite orders, each by more than any stated margin, and it's otherwise too close to tell if one is within that margin. Signs are counted likewise. A percentage is null where the mean size is within the margin. Agreement between methods doesn't show that they're right.", "quantities": [{"quantity": "the barrier from the lowest earlier minimum on the surface to the saddle, in eV", "methods_and_checks": ["Plane-wave PAW DFT on slabs in the DFT code, with no zero-point terms. A learned potential proposed the structures, r²SCAN+rVV10 converged them, and any other method is a single point on those. This sort of step hasn't been checked against measurements. Where 17 of our saddles' energies from the gas were set against experiments, mostly for small molecules on silicon and metals, r²SCAN+rVV10 was off by 0.38 eV on average (70% of their mean size), and too low in 16. On the same structures the error was 0.30 eV (55%) in rev-vdW-DF2, 0.28 eV (51%) in RPBE. RPBE has no dispersion term, so can put a state that dispersion binds, as it does a large adsorbed molecule, far too high. The methods' agreement is therefore also counted without it. A value “on a cluster” is a hybrid's on the slab, corrected to the named method on a cluster that is cut from it, and so isn't independent of that hybrid's."], "members": [{"member": "(001)-2×1", "r²SCAN+rVV10": 1.23, "CCSD(T) on a cluster": 1.36, "HSE06-D3(BJ)": 1.2, "rev-vdW-DF2": 1.15, "RPBE": 1.56, "ωB97M-V": 1.28}, {"member": "(110)", "r²SCAN+rVV10": 1.84, "CCSD(T) on a cluster": 2.07, "HSE06-D3(BJ)": 1.83, "rev-vdW-DF2": 1.72, "RPBE": 2.3, "ωB97M-V": 2.01}, {"member": "(111)", "r²SCAN+rVV10": 1.75, "CCSD(T) on a cluster": 2.05, "HSE06-D3(BJ)": 1.76, "rev-vdW-DF2": 1.64, "RPBE": 2.18, "ωB97M-V on a cluster": 1.97}], "agreement": {"margin": 0.03, "all methods but CCSD(T) on a cluster and RPBE and ωB97M-V on a cluster": {"on_each_member's_sign": {"agree": 3, "disagree": 0}, "on_each_pair's_order": {"agree": 3, "disagree": 0}}, "all methods": {"on_each_member's_sign": {"agree": 3, "disagree": 0}, "on_each_pair's_order": {"agree": 2, "disagree": 0, "too_close_to_tell": 1}}, "HSE06-D3(BJ) against r²SCAN+rVV10": {"on_each_member's_sign": {"agree": 3, "disagree": 0}, "on_each_pair's_order": {"agree": 3, "disagree": 0}, "mean_difference": -0.01, "mean_absolute_difference_as_percent_of_the_mean_size": 1.0, "mean_absolute_difference_in_changes_between_members_as_percent_of_their_mean_size": 6.6}, "rev-vdW-DF2 against r²SCAN+rVV10": {"on_each_member's_sign": {"agree": 3, "disagree": 0}, "on_each_pair's_order": {"agree": 3, "disagree": 0}, "mean_difference": -0.103, "mean_absolute_difference_as_percent_of_the_mean_size": 6.4, "mean_absolute_difference_in_changes_between_members_as_percent_of_their_mean_size": 6.6}, "ωB97M-V against r²SCAN+rVV10": {"on_each_member's_sign": {"agree": 2, "disagree": 0}, "on_each_pair's_order": {"agree": 1, "disagree": 0}, "mean_difference": 0.11, "mean_absolute_difference_as_percent_of_the_mean_size": 7.2, "mean_absolute_difference_in_changes_between_members_as_percent_of_their_mean_size": 19.7}, "CCSD(T) on a cluster against r²SCAN+rVV10": {"on_each_member's_sign": {"agree": 3, "disagree": 0}, "on_each_pair's_order": {"agree": 2, "disagree": 0, "too_close_to_tell": 1}, "mean_difference": 0.22, "mean_absolute_difference_as_percent_of_the_mean_size": 13.7, "mean_absolute_difference_in_changes_between_members_as_percent_of_their_mean_size": 27.9}, "RPBE against r²SCAN+rVV10": {"on_each_member's_sign": {"agree": 3, "disagree": 0}, "on_each_pair's_order": {"agree": 3, "disagree": 0}, "mean_difference": 0.407, "mean_absolute_difference_as_percent_of_the_mean_size": 25.3, "mean_absolute_difference_in_changes_between_members_as_percent_of_their_mean_size": 21.3}}}, {"quantity": "the largest rise on the whole way from the reactants to the products, any desorption included, in eV", "methods_and_checks": ["Plane-wave PAW DFT on slabs in the DFT code, with no zero-point terms. A learned potential proposed the structures, r²SCAN+rVV10 converged them, and any other method is a single point on those. This sort of step hasn't been checked against measurements. Where 17 of our saddles' energies from the gas were set against experiments, mostly for small molecules on silicon and metals, r²SCAN+rVV10 was off by 0.38 eV on average (70% of their mean size), and too low in 16. On the same structures the error was 0.30 eV (55%) in rev-vdW-DF2, 0.28 eV (51%) in RPBE. RPBE has no dispersion term, so can put a state that dispersion binds, as it does a large adsorbed molecule, far too high. The methods' agreement is therefore also counted without it. A value “on a cluster” is a hybrid's on the slab, corrected to the named method on a cluster that is cut from it, and so isn't independent of that hybrid's."], "members": [{"member": "(001)-2×1", "r²SCAN+rVV10": 1.23, "CCSD(T) on a cluster": 1.36, "HSE06-D3(BJ)": 1.2, "rev-vdW-DF2": 1.15, "RPBE": 1.88, "ωB97M-V": 1.28}, {"member": "(110)", "r²SCAN+rVV10": 1.84, "CCSD(T) on a cluster": 2.07, "HSE06-D3(BJ)": 1.83, "rev-vdW-DF2": 1.72, "RPBE": 2.35, "ωB97M-V": 2.01}, {"member": "(111)", "r²SCAN+rVV10": 1.75, "CCSD(T) on a cluster": 2.05, "HSE06-D3(BJ)": 1.76, "rev-vdW-DF2": 1.64, "RPBE": 2.25, "ωB97M-V on a cluster": 1.97}], "agreement": {"margin": 0.03, "all methods but CCSD(T) on a cluster and RPBE and ωB97M-V on a cluster": {"on_each_member's_sign": {"agree": 3, "disagree": 0}, "on_each_pair's_order": {"agree": 3, "disagree": 0}}, "all methods": {"on_each_member's_sign": {"agree": 3, "disagree": 0}, "on_each_pair's_order": {"agree": 2, "disagree": 0, "too_close_to_tell": 1}}, "HSE06-D3(BJ) against r²SCAN+rVV10": {"on_each_member's_sign": {"agree": 3, "disagree": 0}, "on_each_pair's_order": {"agree": 3, "disagree": 0}, "mean_difference": -0.01, "mean_absolute_difference_as_percent_of_the_mean_size": 1.0, "mean_absolute_difference_in_changes_between_members_as_percent_of_their_mean_size": 6.6}, "rev-vdW-DF2 against r²SCAN+rVV10": {"on_each_member's_sign": {"agree": 3, "disagree": 0}, "on_each_pair's_order": {"agree": 3, "disagree": 0}, "mean_difference": -0.103, "mean_absolute_difference_as_percent_of_the_mean_size": 6.4, "mean_absolute_difference_in_changes_between_members_as_percent_of_their_mean_size": 6.6}, "ωB97M-V against r²SCAN+rVV10": {"on_each_member's_sign": {"agree": 2, "disagree": 0}, "on_each_pair's_order": {"agree": 1, "disagree": 0}, "mean_difference": 0.11, "mean_absolute_difference_as_percent_of_the_mean_size": 7.2, "mean_absolute_difference_in_changes_between_members_as_percent_of_their_mean_size": 19.7}, "CCSD(T) on a cluster against r²SCAN+rVV10": {"on_each_member's_sign": {"agree": 3, "disagree": 0}, "on_each_pair's_order": {"agree": 2, "disagree": 0, "too_close_to_tell": 1}, "mean_difference": 0.22, "mean_absolute_difference_as_percent_of_the_mean_size": 13.7, "mean_absolute_difference_in_changes_between_members_as_percent_of_their_mean_size": 27.9}, "RPBE against r²SCAN+rVV10": {"on_each_member's_sign": {"agree": 3, "disagree": 0}, "on_each_pair's_order": {"agree": 3, "disagree": 0}, "mean_difference": 0.553, "mean_absolute_difference_as_percent_of_the_mean_size": 34.4, "mean_absolute_difference_in_changes_between_members_as_percent_of_their_mean_size": 24.6}}}, {"quantity": "the saddle's energy from the gas, in eV", "methods_and_checks": ["Plane-wave PAW DFT on slabs in the DFT code, with no zero-point terms. A learned potential proposed the structures, r²SCAN+rVV10 converged them, and any other method is a single point on those. This sort of step hasn't been checked against measurements. Where 17 of our saddles' energies from the gas were set against experiments, mostly for small molecules on silicon and metals, r²SCAN+rVV10 was off by 0.38 eV on average (70% of their mean size), and too low in 16. On the same structures the error was 0.30 eV (55%) in rev-vdW-DF2, 0.28 eV (51%) in RPBE. RPBE has no dispersion term, so can put a state that dispersion binds, as it does a large adsorbed molecule, far too high. The methods' agreement is therefore also counted without it. A value “on a cluster” is a hybrid's on the slab, corrected to the named method on a cluster that is cut from it, and so isn't independent of that hybrid's."], "members": [{"member": "(001)-2×1", "r²SCAN+rVV10": 1.11, "CCSD(T) on a cluster": 1.2, "HSE06-D3(BJ)": 1.03, "rev-vdW-DF2": 1.05, "RPBE": 1.88, "ωB97M-V": 1.11}, {"member": "(110)", "r²SCAN+rVV10": 1.64, "CCSD(T) on a cluster": 1.87, "HSE06-D3(BJ)": 1.66, "rev-vdW-DF2": 1.45, "RPBE": 2.35, "ωB97M-V": 1.81}, {"member": "(111)", "r²SCAN+rVV10": 1.61, "CCSD(T) on a cluster": 1.88, "HSE06-D3(BJ)": 1.58, "rev-vdW-DF2": 1.51, "RPBE": 2.25, "ωB97M-V on a cluster": 1.81}], "agreement": {"margin": 0.03, "all methods but CCSD(T) on a cluster and RPBE and ωB97M-V on a cluster": {"on_each_member's_sign": {"agree": 3, "disagree": 0}, "on_each_pair's_order": {"agree": 2, "disagree": 1}}, "all methods": {"on_each_member's_sign": {"agree": 3, "disagree": 0}, "on_each_pair's_order": {"agree": 2, "disagree": 1}}, "HSE06-D3(BJ) against r²SCAN+rVV10": {"on_each_member's_sign": {"agree": 3, "disagree": 0}, "on_each_pair's_order": {"agree": 2, "disagree": 0, "too_close_to_tell": 1}, "mean_difference": -0.03, "mean_absolute_difference_as_percent_of_the_mean_size": 3.0, "mean_absolute_difference_in_changes_between_members_as_percent_of_their_mean_size": 18.9}, "rev-vdW-DF2 against r²SCAN+rVV10": {"on_each_member's_sign": {"agree": 3, "disagree": 0}, "on_each_pair's_order": {"agree": 2, "disagree": 0, "too_close_to_tell": 1}, "mean_difference": -0.117, "mean_absolute_difference_as_percent_of_the_mean_size": 8.0, "mean_absolute_difference_in_changes_between_members_as_percent_of_their_mean_size": 24.5}, "ωB97M-V against r²SCAN+rVV10": {"on_each_member's_sign": {"agree": 2, "disagree": 0}, "on_each_pair's_order": {"agree": 1, "disagree": 0}, "mean_difference": 0.085, "mean_absolute_difference_as_percent_of_the_mean_size": 6.2, "mean_absolute_difference_in_changes_between_members_as_percent_of_their_mean_size": 32.1}, "CCSD(T) on a cluster against r²SCAN+rVV10": {"on_each_member's_sign": {"agree": 3, "disagree": 0}, "on_each_pair's_order": {"agree": 2, "disagree": 0, "too_close_to_tell": 1}, "mean_difference": 0.197, "mean_absolute_difference_as_percent_of_the_mean_size": 13.5, "mean_absolute_difference_in_changes_between_members_as_percent_of_their_mean_size": 34.0}, "RPBE against r²SCAN+rVV10": {"on_each_member's_sign": {"agree": 3, "disagree": 0}, "on_each_pair's_order": {"agree": 2, "disagree": 0, "too_close_to_tell": 1}, "mean_difference": 0.707, "mean_absolute_difference_as_percent_of_the_mean_size": 48.6, "mean_absolute_difference_in_changes_between_members_as_percent_of_their_mean_size": 24.5}}}, {"quantity": "the adsorption energy, in eV", "methods_and_checks": ["Plane-wave PAW DFT on slabs in the DFT code, with no zero-point terms. A learned potential proposed the structures, r²SCAN+rVV10 converged them, and any other method is a single point on those. This sort of step hasn't been checked against measurements. Where 17 of our saddles' energies from the gas were set against experiments, mostly for small molecules on silicon and metals, r²SCAN+rVV10 was off by 0.38 eV on average (70% of their mean size), and too low in 16. On the same structures the error was 0.30 eV (55%) in rev-vdW-DF2, 0.28 eV (51%) in RPBE. RPBE has no dispersion term, so can put a state that dispersion binds, as it does a large adsorbed molecule, far too high. The methods' agreement is therefore also counted without it. A value “on a cluster” is a hybrid's on the slab, corrected to the named method on a cluster that is cut from it, and so isn't independent of that hybrid's."], "members": [{"member": "(001)-2×1", "r²SCAN+rVV10": -0.12, "CCSD(T) on a cluster": -0.16, "HSE06-D3(BJ)": -0.17, "rev-vdW-DF2": -0.1, "RPBE": 0.32, "ωB97M-V": -0.17}, {"member": "(110)", "r²SCAN+rVV10": -0.2, "CCSD(T) on a cluster": -0.2, "HSE06-D3(BJ)": -0.17, "rev-vdW-DF2": -0.27, "RPBE": 0.05, "ωB97M-V": -0.2}, {"member": "(111)", "r²SCAN+rVV10": -0.13, "CCSD(T) on a cluster": -0.17, "HSE06-D3(BJ)": -0.18, "rev-vdW-DF2": -0.13, "RPBE": 0.07, "ωB97M-V on a cluster": -0.16}], "agreement": {"margin": 0.03, "all methods but CCSD(T) on a cluster and RPBE and ωB97M-V on a cluster": {"on_each_member's_sign": {"agree": 3, "disagree": 0}, "on_each_pair's_order": {"agree": 0, "disagree": 0, "too_close_to_tell": 3}}, "all methods": {"on_each_member's_sign": {"agree": 0, "disagree": 3}, "on_each_pair's_order": {"agree": 0, "disagree": 0, "too_close_to_tell": 3}}, "HSE06-D3(BJ) against r²SCAN+rVV10": {"on_each_member's_sign": {"agree": 3, "disagree": 0}, "on_each_pair's_order": {"agree": 0, "disagree": 0, "too_close_to_tell": 3}, "mean_difference": -0.0233, "mean_absolute_difference_as_percent_of_the_mean_size": 28.9, "mean_absolute_difference_in_changes_between_members_as_percent_of_their_mean_size": 100.0}, "rev-vdW-DF2 against r²SCAN+rVV10": {"on_each_member's_sign": {"agree": 3, "disagree": 0}, "on_each_pair's_order": {"agree": 2, "disagree": 0, "too_close_to_tell": 1}, "mean_difference": -0.0167, "mean_absolute_difference_as_percent_of_the_mean_size": 20.0, "mean_absolute_difference_in_changes_between_members_as_percent_of_their_mean_size": 112.5}, "ωB97M-V against r²SCAN+rVV10": {"on_each_member's_sign": {"agree": 2, "disagree": 0}, "on_each_pair's_order": {"agree": 0, "disagree": 0, "too_close_to_tell": 1}, "mean_difference": -0.025, "mean_absolute_difference_as_percent_of_the_mean_size": 15.6, "mean_absolute_difference_in_changes_between_members_as_percent_of_their_mean_size": 62.5}, "CCSD(T) on a cluster against r²SCAN+rVV10": {"on_each_member's_sign": {"agree": 3, "disagree": 0}, "on_each_pair's_order": {"agree": 1, "disagree": 0, "too_close_to_tell": 2}, "mean_difference": -0.0267, "mean_absolute_difference_as_percent_of_the_mean_size": 17.8, "mean_absolute_difference_in_changes_between_members_as_percent_of_their_mean_size": 50.0}, "RPBE against r²SCAN+rVV10": {"on_each_member's_sign": {"agree": 0, "disagree": 3}, "on_each_pair's_order": {"agree": 1, "disagree": 0, "too_close_to_tell": 2}, "mean_difference": 0.297, "mean_absolute_difference_as_percent_of_the_mean_size": 197.8, "mean_absolute_difference_in_changes_between_members_as_percent_of_their_mean_size": 300.0}}}, {"quantity": "the reaction energy, in eV", "methods_and_checks": ["Plane-wave PAW DFT on slabs in the DFT code, with no zero-point terms. A learned potential proposed the structures, r²SCAN+rVV10 converged them, and any other method is a single point on those. This sort of step hasn't been checked against measurements. Where 17 of our saddles' energies from the gas were set against experiments, mostly for small molecules on silicon and metals, r²SCAN+rVV10 was off by 0.38 eV on average (70% of their mean size), and too low in 16. On the same structures the error was 0.30 eV (55%) in rev-vdW-DF2, 0.28 eV (51%) in RPBE. RPBE has no dispersion term, so can put a state that dispersion binds, as it does a large adsorbed molecule, far too high. The methods' agreement is therefore also counted without it. A value “on a cluster” is a hybrid's on the slab, corrected to the named method on a cluster that is cut from it, and so isn't independent of that hybrid's."], "members": [{"member": "(001)-2×1", "r²SCAN+rVV10": -0.24, "CCSD(T) on a cluster": -0.31, "HSE06-D3(BJ)": -0.2, "rev-vdW-DF2": -0.17, "RPBE": -0.33, "ωB97M-V": -0.29}, {"member": "(110)", "r²SCAN+rVV10": -0.62, "CCSD(T) on a cluster": -0.65, "HSE06-D3(BJ)": -0.57, "rev-vdW-DF2": -0.64, "RPBE": -0.94, "ωB97M-V": -0.63}, {"member": "(111)", "r²SCAN+rVV10": -0.26, "CCSD(T) on a cluster": -0.26, "HSE06-D3(BJ)": -0.22, "rev-vdW-DF2": -0.2, "RPBE": -0.42, "ωB97M-V on a cluster": -0.25}], "agreement": {"margin": 0.03, "all methods but CCSD(T) on a cluster and RPBE and ωB97M-V on a cluster": {"on_each_member's_sign": {"agree": 3, "disagree": 0}, "on_each_pair's_order": {"agree": 2, "disagree": 0, "too_close_to_tell": 1}}, "all methods": {"on_each_member's_sign": {"agree": 3, "disagree": 0}, "on_each_pair's_order": {"agree": 2, "disagree": 1}}, "HSE06-D3(BJ) against r²SCAN+rVV10": {"on_each_member's_sign": {"agree": 3, "disagree": 0}, "on_each_pair's_order": {"agree": 2, "disagree": 0, "too_close_to_tell": 1}, "mean_difference": 0.0433, "mean_absolute_difference_as_percent_of_the_mean_size": 11.6, "mean_absolute_difference_in_changes_between_members_as_percent_of_their_mean_size": 2.6}, "rev-vdW-DF2 against r²SCAN+rVV10": {"on_each_member's_sign": {"agree": 3, "disagree": 0}, "on_each_pair's_order": {"agree": 2, "disagree": 0, "too_close_to_tell": 1}, "mean_difference": 0.0367, "mean_absolute_difference_as_percent_of_the_mean_size": 13.4, "mean_absolute_difference_in_changes_between_members_as_percent_of_their_mean_size": 23.7}, "ωB97M-V against r²SCAN+rVV10": {"on_each_member's_sign": {"agree": 2, "disagree": 0}, "on_each_pair's_order": {"agree": 1, "disagree": 0}, "mean_difference": -0.03, "mean_absolute_difference_as_percent_of_the_mean_size": 7.0, "mean_absolute_difference_in_changes_between_members_as_percent_of_their_mean_size": 10.5}, "CCSD(T) on a cluster against r²SCAN+rVV10": {"on_each_member's_sign": {"agree": 3, "disagree": 0}, "on_each_pair's_order": {"agree": 2, "disagree": 0, "too_close_to_tell": 1}, "mean_difference": -0.0333, "mean_absolute_difference_as_percent_of_the_mean_size": 8.9, "mean_absolute_difference_in_changes_between_members_as_percent_of_their_mean_size": 18.4}, "RPBE against r²SCAN+rVV10": {"on_each_member's_sign": {"agree": 3, "disagree": 0}, "on_each_pair's_order": {"agree": 2, "disagree": 0, "too_close_to_tell": 1}, "mean_difference": -0.19, "mean_absolute_difference_as_percent_of_the_mean_size": 50.9, "mean_absolute_difference_in_changes_between_members_as_percent_of_their_mean_size": 60.5}}}]}